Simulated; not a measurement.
{"formula": "KTaO3", "space_group": "Pm-3m", "property": "relaxed structure and ground state", "method": {"name": "PBE", "program": "dft", "in_general": "The crystal is relaxed with density functional theory in a plane-wave PAW code, using PBE, a GGA functional, with spin. DFT starts from a learned potential's guess (PET-MAD or PET-OMat) where that lies near the starting structure, and from the starting structure too where the guess goes far. A few collinear magnetic orders are tried wherever a moment survives, and the relaxation keeps the starting symmetry unless such an order lowers it. All this is at 0 K, for perfectly ordered crystals, without zero-point energy, spin–orbit coupling, a Hubbard U or long-range dispersion forces."}, "values": {"volume_Å3_per_atom": 13.04, "density_g_per_cm3": 6.83, "formation_energy_eV_per_atom": -2.657, "band_gap_eV": 2.16, "least_direct_gap_eV": 2.78, "magnetic_order": "none"}, "structure": {"cell": {"a": 4.025}, "sites": [["K", "1a", 0, 0, 0], ["Ta", "1b", 0.5, 0.5, 0.5], ["O", "3c", 0, 0.5, 0.5]], "relaxed_in": "PBE", "starting_structure": "a measured one from the Crystallography Open Database", "before_relaxation": {"space_group": "Pm-3m", "cell": {"a": 3.988}, "sites": [["K", "1a", 0, 0, 0], ["Ta", "1b", 0.5, 0.5, 0.5], ["O", "3c", 0, 0.5, 0.5]]}}, "measured": ["Measured at 298 K: a = 3.988 Å (Zhurova et al., Acta Crystallographica B, 2000; COD 2102087). The relaxed volume is 2.8% larger."], "notes_on_the_results": {"notes": ["Relaxed KTaO₃: space group Pm-3m, 5 atoms in the primitive cell, 13.04 Å³ per atom, 6.83 g/cm³", "Neighbours: K has 12 O at 2.85 Å [KO₁₂ cuboctahedron]. Ta has 6 O at 2.01 Å [TaO₆ octahedron]. O has 2 Ta at 2.01 Å (180° apart) and 4 K at 2.85 Å. The shortest K–Ta distance is 3.49 Å.", "Formation energy: −2.657 eV per atom, from bcc K (space group Im-3m), bcc Ta (space group Im-3m) and O₂ molecules.", "Magnetism: no moments survive from a start with parallel spins.", "Band gap (PBE): 2.16 eV, indirect, from R to Γ. The least direct gap is 2.78 eV, at Γ."]}, "run_times": {"this_calculation": ["PBE single point, 2 runs (5 atoms): 1 s (9×9×9 k-mesh) and 2 s (128 k-points, spin-polarised) on 4 vCPUs (Intel Xeon).", "PBE relaxation (5 atoms, 128 k-points, 5 steps): 3 s on 4 vCPUs (Intel Xeon).", "PBE single point with band energies, 2 runs (5 atoms, 128 k-points): 1 s (bands at 45 k-points) and 1 s (bands at 4 k-points) on 4 vCPUs.", "Together these used 32 vCPU-seconds."]}}